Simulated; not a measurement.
{"formula": "ZnO", "space_group": "P6_3mc", "property": "an insulator's gap by self-consistent GW, the same whatever the starting functional", "method": {"name": "QSGW, starting from the crystal as relaxed in r²SCAN", "program": "VASP 6.6.1; our DFT code", "as_run": ["QSGW, by VASP on top of our DFT code's G₀W₀, on the structure that r²SCAN relaxed in our DFT code, without spin–orbit coupling or phonons. Starting from HSE06, the levels and orbitals are iterated in both G and the screening."], "by_quantity": ["band gap, least direct gap: QSGW"], "in_general": "Quasiparticle self-consistent GW iterates the levels and orbitals until they reproduce themselves, so it doesn't depend on the starting functional. Its screening lacks the attraction between electrons and holes and is too weak, so its gaps were 0.55 eV wider than measured ones on average over 154 crystals (Großmann and colleagues, 2025). Spin–orbit coupling and phonons, which both narrow gaps, are left out. Our DFT code calculates the first step and VASP the further cycles. Our own scripts extrapolate the first step in plane waves and k-points, add the cycles' change, corrected for their coarse mesh, and interpolate onto denser bands."}, "notes": ["QSGW, by VASP on top of our DFT code's G₀W₀, on the structure that r²SCAN relaxed in our DFT code, without spin–orbit coupling or phonons. Starting from HSE06, the levels and orbitals are iterated in both G and the screening."], "structure": {"cell": {"a": 3.236, "c": 5.21}, "sites": [["Zn", "2b", "1/3", "2/3", 0], ["O", "2b", "1/3", "2/3", 0.3798]], "relaxed_in": "r²SCAN", "starting_structure": "a measured one from the Crystallography Open Database"}, "values": {"band_gap_by_QSGW_in_eV": 4.56, "least_direct_gap_by_QSGW_in_eV": 4.56}, "notes_on_the_results": {"notes": ["Band gap by QSGW: 4.56 eV, direct, at Γ.", "Between the two edge states HSE06 gives a gap of 2.53 eV, one step of GW from it gives 3.47 and QSGW gives 4.56."], "on_the_method": {"caveats": ["The numerical error is about ±0.13 eV, its largest part from the cycles' basis."], "uncertainty_of_the_calculation": {"band gap": "0.13 eV"}}}, "run_times": {"this_calculation": ["Our DFT code, G₀W₀@HSE06 quasiparticle energies with their ground state (4 atoms, 196 k-points, 125 bands, 100 eV screening cutoff): 3.2 min on 4 vCPUs (Intel Xeon).", "Our DFT code, G₀W₀@HSE06 quasiparticle energies with their ground state (4 atoms, 384 k-points, 125 bands, 100 eV screening cutoff): 2.3 min on 16 vCPUs (Intel Xeon).", "Our DFT code, G₀W₀@r²SCAN quasiparticle energies with their ground state, 3 runs (4 atoms, 18 k-points): from 4 s (125 bands, 100 eV screening cutoff) to 13 min (884 bands, 400 eV screening cutoff) on 4 vCPUs (Intel Xeon), summing to 14 min.", "Our DFT code, G₀W₀@r²SCAN quasiparticle energies with their ground state (4 atoms, 18 k-points, 1,602 bands, 600 eV screening cutoff): 6.8 min on 16 vCPUs (Intel Xeon).", "Our DFT code, r²SCAN single point with band energies, 2 runs (4 atoms, 245 k-points): 3 s (bands at 12 k-points) and 5 s (bands at 61 k-points) on 4 vCPUs (Intel Xeon)."]}}